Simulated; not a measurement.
{"formula": "Ti6MoIn", "space_group": "R-3m", "property": "a calculation that gave no result", "of": {"calculation": "magnetocrystalline anisotropy", "settings": {"functional": "r2SCAN", "self-consistent": false}}, "method": {"name": "magnetocrystalline anisotropy, for the crystal as relaxed in r²SCAN", "program": "dft"}, "notes": ["The remaining notes are on the crystal's structure and ground state.", "r²SCAN can give a metal moments that are too large, or that the real one lacks, and can choose the wrong order."], "structure": {"cell": {"a": 4.652, "c": 22.607}, "sites": [["Ti", "6c", 0, 0, 0.1156], ["Ti", "6c", 0, 0, 0.2475], ["Ti", "6c", 0, 0, 0.3669], ["Mo", "3a", 0, 0, 0], ["In", "3b", 0, 0, 0.5]], "relaxed_in": "r²SCAN", "starting_structure": "a calculated one from the Alexandria database"}, "ground_state": {"method": "r²SCAN", "program": "dft", "energy_above_hull_meV_per_atom": 23, "magnetic_order": "antiferromagnetic"}, "notes_on_the_results": {"notes": ["The anisotropy is not settled, since the spins' response to spin–orbit coupling could not be solved."]}, "run_times": {"this_calculation": ["r²SCAN single point with force-theorem magnetic anisotropy, stopped by an error (16 atoms, 128 k-points, spin-polarised): 30 s on 16 vCPUs (AMD EPYC)."]}}